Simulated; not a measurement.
{"material": "amorphous Al₁O₀.₃₃N₀.₇₈ on InAs", "family": "amorphous insulators on silicon, germanium and other cubic channels", "design": {"channel": "InAs", "host": "Al", "guest": null, "share": 0.2, "nitrogen": 0.7}, "what": "one periodic stack of amorphous Al₁O₀.₃₃N₀.₇₈ and InAs(001), with two interfaces", "formula": "Al99In48As40N83O36", "method": "A stack is periodic, with two abrupt interfaces on InAs(001), and has no native oxide, interlayer, hydrogen or fixed charge. Both of the channel's faces end in In. The insulator has just enough extra anions to take the electrons of the faces' cut bonds. The insulator was melted and quenched between the faces by the learned potential PET-MAD, with every mass set to 25 u, under restraints that keep the channel whole, its back bonds free of anions, the anions apart and the film unpolarised. Then r²SCAN relaxed it for up to about eight steps at one k-point, with the channel's inner planes held, and lined up the two sides by the potentials at their atoms. The insulator's edges are medians over 6 cells of the glass alone, which PET-MAD quenched and r²SCAN relaxed. They are from PBE0 with 1/ε∞ of exact exchange, in one snapshot of PET-MAD's zero-point and 300 K vibrations. The channel's edges are HSE06's at r²SCAN's lattice, with the valence edge raised as spin–orbit coupling raises r²SCAN's. The code is our DFT code, but for the channel's lattice and spin–orbit shift and the glass's ε∞, which are VASP's.", "check_against_measurements": {"summary": "This method failed its check, against internal photoemission from one group on 12 channels and photoemission from seven groups on silicon. Between channels, a change in the insulator's conduction edge over the channel's valence edge was 0.68 eV off (root mean square), where 0.5 was allowed and predicting no change gives 0.70. A change of insulator was 0.69 eV off for electrons, against 0.64, and 0.87 for holes, against 0.92. Without silica, both were about twice as far off as predicting no change. Against internal photoemission, the conduction edges of insulators other than silica lay 0.5 eV too low on silicon, on average, and 0.5 eV too high on germanium. Barriers for holes were 0.7 eV too high on average, and Al₂O₃'s and HfO₂'s on silicon 0.9 to 2.3 eV too high. Nine of the alloy channels weren't compared, SiGe among them. The channel's gap, which the barrier for electrons subtracts, is unchecked, as are the density, the permittivity and the bonds.", "properties": {}}, "caveats": ["The potential feels no long-range field, and it sets where the ions near the interface end up, and so the interface's dipole. Melting eight pairs again in r²SCAN moved their mean barriers by up to 0.7 eV, and the standard errors leave that out.", "A stack has a gap if r²SCAN gives it over 0.3 eV at its one k-point. The others are averaged in, and the mean is unsound if they are the majority.", "By our own rule, a cell is partly crystallised if its cations' strongest Bragg peak is over half a perfect crystal's. Glassy ones have 0.15 to 0.4 of it, and some lie between.", "The hybrid's gaps of these glasses can miss those of real films by about 2 eV either way. Silica's is 9.9 eV against a measured 8.9 (Afanas'ev and Stesmans, 2000)."], "this_stack": {"electron_barrier_ev": 2.711, "hole_barrier_ev": 1.419, "r2scan_gap_at_one_k_point_ev": 0.008}, "mean_of_all_stacks": {"electron_barrier_ev": 2.73, "hole_barrier_ev": 1.398, "percent_with_a_gap": 70.0}, "partly_crystallised": false, "strongest_bragg_peak_of_the_cations": 0.158, "mean_atom_of_the_channel_faces": {"bonds_to_insulator_anions": 1.875, "bonds_to_insulator_cations": 0.5, "bonds_along_the_face": 0.0, "share_with_under_four_bonds": 0.188}, "largest_force_left_ev_angstrom": 0.083, "quench_ps": 13.8, "structure_from_learned_potential": {"lattice_angstrom": [[12.219, 0.0, 0.0], [0.0, 12.219, 0.0], [0.0, 0.0, 34.099]], "sites_fractional": [["In", 0.9712, 0.0033, 0.446], ["In", 0.288, 0.3136, 0.4438], ["In", 0.0206, 0.53, 0.4488], ["In", 0.2723, 0.7443, 0.4464], ["In", 0.54, 0.0218, 0.4263], ["In", 0.7869, 0.3156, 0.4536], ["In", 0.5566, 0.4743, 0.4531], ["In", 0.7736, 0.7815, 0.4649], ["As", 0.1369, 0.3996, 0.3988], ["As", 0.368, 0.1345, 0.403], ["As", 0.1262, 0.8802, 0.4073], ["As", 0.4029, 0.6157, 0.4052], ["As", 0.6503, 0.3763, 0.3961], ["As", 0.8703, 0.1474, 0.4027], ["As", 0.6473, 0.8591, 0.4014], ["As", 0.8758, 0.6439, 0.408], ["In", 0.0079, 0.2566, 0.3589], ["In", 0.2458, 0.0003, 0.3591], ["In", 0.005, 0.7563, 0.3598], ["In", 0.2667, 0.517, 0.3562], ["In", 0.5025, 0.252, 0.3578], ["In", 0.7596, 0.0084, 0.3584], ["In", 0.5038, 0.7516, 0.358], ["In", 0.7669, 0.5176, 0.3571], ["As", 0.125, 0.125, 0.3135], ["As", 0.375, 0.375, 0.3135], ["As", 0.125, 0.625, 0.3135], ["As", 0.375, 0.875, 0.3135], ["As", 0.625, 0.125, 0.3135], ["As", 0.875, 0.375, 0.3135], ["As", 0.625, 0.625, 0.3135], ["As", 0.875, 0.875, 0.3135], ["In", 0.0, 0.0, 0.2687], ["In", 0.25, 0.25, 0.2687], ["In", 0.0, 0.5, 0.2687], ["In", 0.25, 0.75, 0.2687], ["In", 0.5, 0.0, 0.2687], ["In", 0.75, 0.25, 0.2687], ["In", 0.5, 0.5, 0.2687], ["In", 0.75, 0.75, 0.2687], ["As", 0.125, 0.375, 0.224], ["As", 0.375, 0.125, 0.224], ["As", 0.125, 0.875, 0.224], ["As", 0.375, 0.625, 0.224], ["As", 0.625, 0.375, 0.224], ["As", 0.875, 0.125, 0.224], ["As", 0.625, 0.875, 0.224], ["As", 0.875, 0.625, 0.224], ["In", 0.0, 0.25, 0.1792], ["In", 0.25, 0.0, 0.1792], ["In", 0.0, 0.75, 0.1792], ["In", 0.25, 0.5, 0.1792], ["In", 0.5, 0.25, 0.1792], ["In", 0.75, 0.0, 0.1792], ["In", 0.5, 0.75, 0.1792], ["In", 0.75, 0.5, 0.1792], ["As", 0.125, 0.125, 0.1344], ["As", 0.375, 0.375, 0.1344], ["As", 0.125, 0.625, 0.1344], ["As", 0.375, 0.875, 0.1344], ["As", 0.625, 0.125, 0.1344], ["As", 0.875, 0.375, 0.1344], ["As", 0.625, 0.625, 0.1344], ["As", 0.875, 0.875, 0.1344], ["In", 0.0028, 0.9989, 0.0854], ["In", 0.2663, 0.2303, 0.0896], ["In", 0.9944, 0.5071, 0.0934], ["In", 0.2505, 0.7527, 0.0888], ["In", 0.4972, 0.0017, 0.0891], ["In", 0.756, 0.2417, 0.0859], ["In", 0.5041, 0.4937, 0.0892], ["In", 0.7473, 0.7546, 0.0912], ["As", 0.1241, 0.3701, 0.0573], ["As", 0.4098, 0.142, 0.0395], ["As", 0.1451, 0.8853, 0.0394], ["As", 0.373, 0.6119, 0.0464], ["As", 0.6329, 0.3746, 0.0379], ["As", 0.8753, 0.1199, 0.0338], ["As", 0.6115, 0.8587, 0.0454], ["As", 0.8902, 0.648, 0.0477], ["In", 0.9787, 0.3182, 0.007], ["In", 0.317, 0.9885, 0.9983], ["In", 0.0543, 0.7195, 0.0015], ["In", 0.2297, 0.4919, 0.0082], ["In", 0.5836, 0.3022, 0.9653], ["In", 0.7229, 0.9831, 0.9977], ["In", 0.4869, 0.7279, 0.9979], ["In", 0.7839, 0.504, 0.0087], ["Al", 0.7007, 0.0765, 0.8221], ["Al", 0.639, 0.3616, 0.539], ["Al", 0.0609, 0.9483, 0.7863], ["Al", 0.743, 0.7226, 0.5468], ["N", 0.6187, 0.3618, 0.8428], ["Al", 0.3515, 0.4386, 0.6857], ["O", 0.9499, 0.3749, 0.4667], ["O", 0.0277, 0.1355, 0.4829], ["Al", 0.9431, 0.7197, 0.902], ["Al", 0.843, 0.0356, 0.6848], ["N", 0.39, 0.8564, 0.9646], ["N", 0.0683, 0.8917, 0.6051], ["Al", 0.3247, 0.1652, 0.695], ["N", 0.1827, 0.052, 0.5394], ["N", 0.2309, 0.67, 0.6356], ["Al", 0.1342, 0.3775, 0.8722], ["N", 0.4419, 0.5621, 0.8545], ["Al", 0.1544, 0.3617, 0.7099], ["Al", 0.5894, 0.9065, 0.5428], ["Al", 0.5439, 0.1345, 0.6576], ["N", 0.5559, 0.6669, 0.9403], ["Al", 0.7722, 0.8764, 0.6137], ["Al", 0.0952, 0.9168, 0.6606], ["N", 0.0094, 0.2646, 0.5452], ["Al", 0.1886, 0.4583, 0.5176], ["N", 0.9006, 0.6585, 0.7179], ["O", 0.0514, 0.2686, 0.6956], ["Al", 0.1797, 0.043, 0.9144], ["N", 0.304, 0.3074, 0.7113], ["N", 0.2389, 0.7789, 0.5616], ["N", 0.5274, 0.7925, 0.8141], ["Al", 0.9755, 0.5261, 0.5969], ["N", 0.991, 0.0197, 0.6701], ["Al", 0.4763, 0.4853, 0.7573], ["N", 0.6298, 0.8939, 0.5975], ["Al", 0.5766, 0.5138, 0.8364], ["Al", 0.7591, 0.4272, 0.8523], ["O", 0.6676, 0.3395, 0.7336], ["Al", 0.3462, 0.9546, 0.6457], ["Al", 0.4281, 0.7132, 0.8431], ["N", 0.4376, 0.3529, 0.4763], ["O", 0.9809, 0.0362, 0.8204], ["O", 0.2206, 0.0965, 0.8667], ["Al", 0.5424, 0.2952, 0.8849], ["Al", 0.9601, 0.7751, 0.6233], ["Al", 0.5747, 0.6319, 0.6954], ["N", 0.6139, 0.0728, 0.7016], ["Al", 0.5427, 0.7893, 0.6187], ["Al", 0.7615, 0.652, 0.6507], ["N", 0.0486, 0.2708, 0.9488], ["O", 0.8379, 0.3583, 0.89], ["N", 0.6991, 0.4343, 0.4952], ["Al", 0.6463, 0.9043, 0.7206], ["Al", 0.9132, 0.8068, 0.7008], ["Al", 0.6167, 0.3059, 0.615], ["O", 0.2788, 0.3581, 0.9711], ["O", 0.331, 0.8461, 0.7573], ["O", 0.3023, 0.0203, 0.6004], ["Al", 0.8286, 0.8596, 0.7737], ["N", 0.4094, 0.761, 0.8926], ["O", 0.0054, 0.7764, 0.9475], ["N", 0.3696, 0.0829, 0.7374], ["Al", 0.4907, 0.2049, 0.5631], ["N", 0.6182, 0.7468, 0.7273], ["O", 0.7783, 0.9784, 0.8925], ["Al", 0.3377, 0.3839, 0.5874], ["Al", 0.1527, 0.5797, 0.9222], ["N", 0.8077, 0.1594, 0.845], ["O", 0.9108, 0.625, 0.8646], ["Al", 0.7519, 0.8651, 0.9246], ["Al", 0.8414, 0.6094, 0.8189], ["Al", 0.9263, 0.2684, 0.7263], ["Al", 0.1838, 0.7379, 0.6862], ["O", 0.5946, 0.2275, 0.5258], ["N", 0.6969, 0.5653, 0.8636], ["O", 0.1859, 0.4864, 0.8405], ["Al", 0.9576, 0.0381, 0.612], ["Al", 0.9707, 0.1464, 0.9511], ["N", 0.1102, 0.6821, 0.8851], ["Al", 0.3214, 0.3394, 0.7661], ["Al", 0.6943, 0.1316, 0.5047], ["N", 0.0101, 0.6718, 0.5863], ["Al", 0.2002, 0.5404, 0.7455], ["Al", 0.5249, 0.822, 0.9255], ["Al", 0.1403, 0.7363, 0.6005], ["N", 0.6362, 0.2002, 0.9132], ["Al", 0.2487, 0.2094, 0.5319], ["Al", 0.9494, 0.3913, 0.9258], ["N", 0.2509, 0.3098, 0.896], ["Al", 0.2937, 0.2226, 0.8547], ["O", 0.8451, 0.1572, 0.9331], ["N", 0.0574, 0.1602, 0.6129], ["N", 0.805, 0.0229, 0.6256], ["Al", 0.0396, 0.1146, 0.5353], ["Al", 0.5759, 0.5777, 0.6056], ["Al", 0.1997, 0.2572, 0.9464], ["N", 0.7659, 0.7151, 0.7873], ["Al", 0.9503, 0.7377, 0.5408], ["N", 0.1449, 0.601, 0.9745], ["O", 0.2436, 0.1171, 0.9515], ["Al", 0.6482, 0.046, 0.9068], ["N", 0.3691, 0.0013, 0.8156], ["N", 0.0526, 0.4732, 0.8997], ["Al", 0.5423, 0.6627, 0.5342], ["N", 0.5922, 0.0144, 0.857], ["N", 0.2547, 0.2403, 0.8003], ["N", 0.9749, 0.8406, 0.7614], ["N", 0.4858, 0.501, 0.7019], ["Al", 0.6129, 0.4179, 0.6881], ["Al", 0.4897, 0.2109, 0.4866], ["Al", 0.9424, 0.1824, 0.8219], ["N", 0.8421, 0.8258, 0.5666], ["Al", 0.2108, 0.1321, 0.6103], ["N", 0.3292, 0.4946, 0.772], ["O", 0.0598, 0.2776, 0.8441], ["Al", 0.4419, 0.8907, 0.7861], ["N", 0.6288, 0.7766, 0.5171], ["Al", 0.3059, 0.8208, 0.9223], ["Al", 0.7515, 0.4409, 0.7554], ["Al", 0.5398, 0.2774, 0.8091], ["N", 0.7325, 0.3271, 0.5803], ["O", 0.9426, 0.0295, 0.5567], ["N", 0.7626, 0.9375, 0.8136], ["Al", 0.2656, 0.9559, 0.7292], ["O", 0.6274, 0.4562, 0.63], ["N", 0.833, 0.176, 0.7023], ["N", 0.4934, 0.3624, 0.5687], ["N", 0.1571, 0.8649, 0.8192], ["N", 0.9709, 0.2549, 0.7771], ["Al", 0.4372, 0.6062, 0.9086], ["O", 0.4688, 0.3376, 0.7709], ["O", 0.847, 0.9175, 0.9615], ["Al", 0.0905, 0.3017, 0.5909], ["N", 0.3901, 0.156, 0.5263], ["N", 0.8853, 0.4623, 0.5582], ["Al", 0.7829, 0.2216, 0.8942], ["Al", 0.0508, 0.5763, 0.8515], ["N", 0.6134, 0.6747, 0.645], ["Al", 0.6929, 0.213, 0.705], ["Al", 0.4241, 0.4432, 0.5221], ["N", 0.9612, 0.8671, 0.8804], ["Al", 0.8637, 0.3104, 0.5494], ["Al", 0.794, 0.5292, 0.5225], ["N", 0.2351, 0.9008, 0.6805], ["Al", 0.8756, 0.9711, 0.8524], ["N", 0.8898, 0.417, 0.728], ["N", 0.1646, 0.6899, 0.7417], ["N", 0.4891, 0.3852, 0.9235], ["N", 0.6236, 0.9362, 0.9442], ["Al", 0.8735, 0.5229, 0.6923], ["O", 0.5834, 0.1423, 0.7905], ["N", 0.475, 0.6696, 0.5819], ["N", 0.185, 0.3134, 0.4963], ["O", 0.6433, 0.7992, 0.8859], ["O", 0.0449, 0.031, 0.9362], ["Al", 0.1753, 0.7124, 0.517], ["Al", 0.6395, 0.8747, 0.841], ["Al", 0.0642, 0.1498, 0.6678], ["Al", 0.4758, 0.0807, 0.8384], ["O", 0.8069, 0.2256, 0.5079], ["Al", 0.0358, 0.2801, 0.4909], ["N", 0.8215, 0.4577, 0.8036], ["N", 0.6867, 0.5843, 0.5654], ["O", 0.8017, 0.7243, 0.9233], ["Al", 0.6105, 0.7011, 0.782], ["N", 0.8302, 0.7832, 0.6491], ["N", 0.7123, 0.545, 0.7035], ["Al", 0.6818, 0.6592, 0.904], ["N", 0.5714, 0.1499, 0.6038], ["N", 0.5955, 0.277, 0.6673], ["Al", 0.7584, 0.6685, 0.7353], ["Al", 0.837, 0.9518, 0.533], ["N", 0.7972, 0.9103, 0.7191], ["N", 0.0947, 0.4429, 0.61], ["N", 0.6026, 0.1381, 0.4615], ["N", 0.6999, 0.0198, 0.5393], ["Al", 0.1096, 0.2902, 0.7932], ["Al", 0.6788, 0.0473, 0.5936], ["N", 0.0423, 0.7786, 0.6711], ["O", 0.4088, 0.088, 0.6609], ["O", 0.4515, 0.9361, 0.5368], ["N", 0.2112, 0.9063, 0.897], ["Al", 0.9644, 0.4443, 0.7757], ["Al", 0.2506, 0.9607, 0.8462], ["Al", 0.2777, 0.1002, 0.7805], ["N", 0.1205, 0.4118, 0.7601], ["Al", 0.9679, 0.9086, 0.9339], ["N", 0.8455, 0.6659, 0.5096], ["Al", 0.2276, 0.7699, 0.7835], ["N", 0.2068, 0.497, 0.6924], ["N", 0.8566, 0.5355, 0.6369], ["N", 0.5871, 0.5512, 0.7828], ["Al", 0.3428, 0.4008, 0.9264], ["N", 0.9972, 0.5887, 0.7976], ["Al", 0.7695, 0.4688, 0.5979], ["O", 0.3069, 0.5431, 0.9213], ["O", 0.3343, 0.4438, 0.6337], ["O", 0.2106, 0.1352, 0.6643], ["N", 0.2461, 0.2598, 0.5838], ["O", 0.4931, 0.5606, 0.5032], ["N", 0.3024, 0.4767, 0.548], ["Al", 0.1376, 0.9073, 0.5561], ["Al", 0.5198, 0.0799, 0.744], ["N", 0.1257, 0.579, 0.4959], ["Al", 0.3116, 0.5417, 0.8237], ["N", 0.4127, 0.8329, 0.633], ["N", 0.8582, 0.9243, 0.481], ["Al", 0.3459, 0.732, 0.6015], ["Al", 0.1995, 0.5189, 0.6389], ["Al", 0.0108, 0.6915, 0.7578], ["N", 0.1637, 0.0257, 0.7593], ["N", 0.4458, 0.2206, 0.8504], ["O", 0.0641, 0.8139, 0.521], ["Al", 0.1049, 0.8216, 0.8682], ["O", 0.5493, 0.9448, 0.758], ["O", 0.306, 0.6885, 0.8156], ["N", 0.8765, 0.415, 0.9717], ["Al", 0.3426, 0.0187, 0.5482]]}, "structure_after_r2scan": {"lattice_angstrom": [[12.219, 0.0, 0.0], [0.0, 12.219, 0.0], [0.0, 0.0, 34.099]], "sites_fractional": [["In", 0.955, 0.9963, 0.4477], ["In", 0.2728, 0.3056, 0.4464], ["In", 0.0093, 0.5159, 0.4501], ["In", 0.2579, 0.7392, 0.4493], ["In", 0.5298, 0.0146, 0.4268], ["In", 0.7674, 0.3078, 0.4575], ["In", 0.5394, 0.4665, 0.4579], ["In", 0.7748, 0.7654, 0.4632], ["As", 0.129, 0.3937, 0.3995], ["As", 0.3591, 0.13, 0.4037], ["As", 0.1171, 0.8806, 0.4089], ["As", 0.3925, 0.6161, 0.4075], ["As", 0.6392, 0.3762, 0.3993], ["As", 0.8593, 0.1436, 0.4032], ["As", 0.6412, 0.8539, 0.4024], ["As", 0.8745, 0.636, 0.4077], ["In", 0.0018, 0.2499, 0.3598], ["In", 0.2408, 0.995, 0.3593], ["In", 0.0038, 0.7534, 0.3602], ["In", 0.262, 0.5123, 0.3577], ["In", 0.4975, 0.2481, 0.359], ["In", 0.7536, 0.002, 0.3588], ["In", 0.4982, 0.7464, 0.3589], ["In", 0.7599, 0.5108, 0.3581], ["As", 0.125, 0.125, 0.3135], ["As", 0.375, 0.375, 0.3135], ["As", 0.125, 0.625, 0.3135], ["As", 0.375, 0.875, 0.3135], ["As", 0.625, 0.125, 0.3135], ["As", 0.875, 0.375, 0.3135], ["As", 0.625, 0.625, 0.3135], ["As", 0.875, 0.875, 0.3135], ["In", 0.0, 0.0, 0.2687], ["In", 0.25, 0.25, 0.2687], ["In", 0.0, 0.5, 0.2687], ["In", 0.25, 0.75, 0.2687], ["In", 0.5, 0.0, 0.2687], ["In", 0.75, 0.25, 0.2687], ["In", 0.5, 0.5, 0.2687], ["In", 0.75, 0.75, 0.2687], ["As", 0.125, 0.375, 0.224], ["As", 0.375, 0.125, 0.224], ["As", 0.125, 0.875, 0.224], ["As", 0.375, 0.625, 0.224], ["As", 0.625, 0.375, 0.224], ["As", 0.875, 0.125, 0.224], ["As", 0.625, 0.875, 0.224], ["As", 0.875, 0.625, 0.224], ["In", 0.0, 0.25, 0.1792], ["In", 0.25, 0.0, 0.1792], ["In", 0.0, 0.75, 0.1792], ["In", 0.25, 0.5, 0.1792], ["In", 0.5, 0.25, 0.1792], ["In", 0.75, 0.0, 0.1792], ["In", 0.5, 0.75, 0.1792], ["In", 0.75, 0.5, 0.1792], ["As", 0.125, 0.125, 0.1344], ["As", 0.375, 0.375, 0.1344], ["As", 0.125, 0.625, 0.1344], ["As", 0.375, 0.875, 0.1344], ["As", 0.625, 0.125, 0.1344], ["As", 0.875, 0.375, 0.1344], ["As", 0.625, 0.625, 0.1344], ["As", 0.875, 0.875, 0.1344], ["In", 0.9975, 0.0014, 0.0854], ["In", 0.2668, 0.2318, 0.0889], ["In", 0.991, 0.5095, 0.0934], ["In", 0.2482, 0.7536, 0.089], ["In", 0.4966, 0.0029, 0.0884], ["In", 0.751, 0.2454, 0.086], ["In", 0.5026, 0.4942, 0.0894], ["In", 0.7443, 0.7566, 0.0917], ["As", 0.1142, 0.3633, 0.0594], ["As", 0.4063, 0.1401, 0.0369], ["As", 0.1372, 0.8836, 0.0405], ["As", 0.3618, 0.6048, 0.0478], ["As", 0.6196, 0.3699, 0.0389], ["As", 0.8631, 0.1152, 0.0346], ["As", 0.6006, 0.8511, 0.0466], ["As", 0.8793, 0.6441, 0.0483], ["In", 0.9681, 0.3134, 0.0092], ["In", 0.3035, 0.9844, 0.999], ["In", 0.0429, 0.7152, 0.0042], ["In", 0.2178, 0.4835, 0.0095], ["In", 0.5508, 0.2779, 0.97], ["In", 0.7034, 0.9786, 0.9982], ["In", 0.473, 0.722, 0.9995], ["In", 0.768, 0.5011, 0.0098], ["Al", 0.6773, 0.0648, 0.8252], ["Al", 0.6172, 0.343, 0.543], ["Al", 0.0362, 0.937, 0.7932], ["Al", 0.7146, 0.7114, 0.5472], ["N", 0.5927, 0.3507, 0.8461], ["Al", 0.3256, 0.4247, 0.6893], ["O", 0.9322, 0.364, 0.4687], ["O", 0.008, 0.124, 0.4854], ["Al", 0.9216, 0.7057, 0.9059], ["Al", 0.8211, 0.0196, 0.6865], ["N", 0.3715, 0.847, 0.9678], ["N", 0.0458, 0.8747, 0.6072], ["Al", 0.299, 0.1521, 0.6979], ["N", 0.1611, 0.0369, 0.5415], ["N", 0.2045, 0.657, 0.6389], ["Al", 0.1084, 0.367, 0.8737], ["N", 0.4145, 0.5498, 0.8593], ["Al", 0.127, 0.3491, 0.7126], ["Al", 0.5647, 0.8943, 0.546], ["Al", 0.5193, 0.1183, 0.6606], ["N", 0.5345, 0.657, 0.9425], ["Al", 0.7501, 0.8654, 0.6132], ["Al", 0.0683, 0.9031, 0.6629], ["N", 0.9899, 0.2515, 0.547], ["Al", 0.1695, 0.4449, 0.5199], ["N", 0.8715, 0.6446, 0.7222], ["O", 0.0268, 0.2558, 0.697], ["Al", 0.1552, 0.0324, 0.9177], ["N", 0.2765, 0.2938, 0.7148], ["N", 0.2169, 0.7628, 0.5636], ["N", 0.5005, 0.7818, 0.8175], ["Al", 0.9532, 0.5102, 0.6007], ["N", 0.968, 0.0091, 0.6712], ["Al", 0.4466, 0.4753, 0.7609], ["N", 0.6044, 0.882, 0.6007], ["Al", 0.5494, 0.5024, 0.8403], ["Al", 0.7339, 0.4123, 0.8544], ["O", 0.643, 0.3128, 0.7399], ["Al", 0.3199, 0.9412, 0.6487], ["Al", 0.4024, 0.7003, 0.8458], ["N", 0.421, 0.343, 0.48], ["O", 0.9578, 0.024, 0.8281], ["O", 0.197, 0.085, 0.8704], ["Al", 0.5186, 0.2811, 0.8881], ["Al", 0.9404, 0.7633, 0.6249], ["Al", 0.5566, 0.6129, 0.6984], ["N", 0.5891, 0.0538, 0.7043], ["Al", 0.5202, 0.7743, 0.6227], ["Al", 0.7366, 0.6377, 0.6344], ["N", 0.0268, 0.2593, 0.9512], ["O", 0.8109, 0.348, 0.8939], ["N", 0.6753, 0.4255, 0.5018], ["Al", 0.622, 0.8872, 0.723], ["Al", 0.8723, 0.7805, 0.6972], ["Al", 0.593, 0.2915, 0.6191], ["O", 0.257, 0.3461, 0.9729], ["O", 0.3045, 0.8332, 0.7603], ["O", 0.2791, 0.0061, 0.603], ["Al", 0.8028, 0.8447, 0.7764], ["N", 0.3869, 0.7516, 0.8953], ["O", 0.9838, 0.7667, 0.9514], ["N", 0.3429, 0.068, 0.7403], ["Al", 0.4664, 0.1917, 0.5659], ["N", 0.594, 0.7308, 0.7303], ["O", 0.7566, 0.9678, 0.8948], ["Al", 0.3148, 0.3707, 0.5906], ["Al", 0.1292, 0.5668, 0.9249], ["N", 0.7783, 0.1561, 0.8469], ["O", 0.8854, 0.613, 0.8682], ["Al", 0.7309, 0.853, 0.9266], ["Al", 0.8108, 0.5971, 0.8234], ["Al", 0.9033, 0.2522, 0.728], ["Al", 0.1537, 0.7248, 0.6893], ["O", 0.5712, 0.2118, 0.529], ["N", 0.6747, 0.553, 0.8656], ["O", 0.1599, 0.4775, 0.8436], ["Al", 0.9344, 0.0266, 0.6137], ["Al", 0.947, 0.1361, 0.955], ["N", 0.0843, 0.6698, 0.8889], ["Al", 0.2957, 0.3256, 0.7691], ["Al", 0.672, 0.12, 0.5072], ["N", 0.9845, 0.6566, 0.5886], ["Al", 0.1715, 0.5279, 0.749], ["Al", 0.5053, 0.8111, 0.9263], ["Al", 0.1176, 0.7175, 0.6012], ["N", 0.6118, 0.1849, 0.9167], ["Al", 0.2277, 0.1962, 0.5338], ["Al", 0.9258, 0.3797, 0.928], ["N", 0.2263, 0.3, 0.8978], ["Al", 0.2704, 0.2101, 0.8573], ["O", 0.8221, 0.1485, 0.9366], ["N", 0.0357, 0.1472, 0.6143], ["N", 0.7822, 0.0102, 0.6272], ["Al", 0.019, 0.101, 0.5374], ["Al", 0.5513, 0.5623, 0.6087], ["Al", 0.1774, 0.2468, 0.9479], ["N", 0.7366, 0.7018, 0.7911], ["Al", 0.9255, 0.7245, 0.5432], ["N", 0.1255, 0.5907, 0.9777], ["O", 0.2223, 0.1067, 0.9544], ["Al", 0.6241, 0.0323, 0.9086], ["N", 0.3448, 0.9897, 0.8188], ["N", 0.0291, 0.4614, 0.9027], ["Al", 0.4926, 0.6688, 0.5348], ["N", 0.5677, 0.0013, 0.8594], ["N", 0.2283, 0.2272, 0.8033], ["N", 0.9494, 0.8287, 0.7729], ["N", 0.4598, 0.4855, 0.7058], ["Al", 0.5857, 0.3981, 0.6945], ["Al", 0.4691, 0.1986, 0.4887], ["Al", 0.9155, 0.1677, 0.8251], ["N", 0.816, 0.8151, 0.5659], ["Al", 0.1886, 0.1185, 0.6126], ["N", 0.2993, 0.4805, 0.7754], ["O", 0.0289, 0.2704, 0.8452], ["Al", 0.4155, 0.878, 0.7889], ["N", 0.5972, 0.7639, 0.5205], ["Al", 0.2863, 0.8128, 0.926], ["Al", 0.731, 0.4176, 0.757], ["Al", 0.5157, 0.2664, 0.8116], ["N", 0.7112, 0.3082, 0.5843], ["O", 0.9201, 0.0173, 0.5585], ["N", 0.7382, 0.9257, 0.8163], ["Al", 0.2386, 0.9415, 0.7321], ["O", 0.6031, 0.4395, 0.633], ["N", 0.808, 0.159, 0.7049], ["N", 0.471, 0.349, 0.5719], ["N", 0.1376, 0.8533, 0.824], ["N", 0.9531, 0.2153, 0.7768], ["Al", 0.4121, 0.5989, 0.9121], ["O", 0.4417, 0.3273, 0.7746], ["O", 0.8249, 0.9066, 0.964], ["Al", 0.0695, 0.2887, 0.5929], ["N", 0.3683, 0.1415, 0.5282], ["N", 0.8648, 0.4444, 0.5621], ["Al", 0.7578, 0.2103, 0.8974], ["Al", 0.025, 0.5658, 0.8544], ["N", 0.5899, 0.6578, 0.6486], ["Al", 0.6673, 0.1929, 0.7088], ["Al", 0.4041, 0.4315, 0.5259], ["N", 0.9376, 0.8519, 0.8843], ["Al", 0.8435, 0.2943, 0.5523], ["Al", 0.7765, 0.5162, 0.5275], ["N", 0.2081, 0.8858, 0.6835], ["Al", 0.8523, 0.9499, 0.8552], ["N", 0.8677, 0.4009, 0.7306], ["N", 0.1361, 0.6782, 0.745], ["N", 0.4658, 0.3678, 0.9278], ["N", 0.6021, 0.9236, 0.9464], ["Al", 0.8379, 0.5106, 0.6954], ["O", 0.5535, 0.1269, 0.7938], ["N", 0.4505, 0.656, 0.5855], ["N", 0.1666, 0.3009, 0.4981], ["O", 0.6234, 0.7873, 0.8879], ["O", 0.0216, 0.0204, 0.9401], ["Al", 0.1542, 0.7, 0.5181], ["Al", 0.6145, 0.8619, 0.8427], ["Al", 0.041, 0.1383, 0.6688], ["Al", 0.4547, 0.0705, 0.8391], ["O", 0.7844, 0.2138, 0.5108], ["Al", 0.0171, 0.2684, 0.493], ["N", 0.7979, 0.4443, 0.8057], ["N", 0.686, 0.5844, 0.5791], ["O", 0.7787, 0.7112, 0.9272], ["Al", 0.5808, 0.6898, 0.7849], ["N", 0.8049, 0.765, 0.6466], ["N", 0.6837, 0.5178, 0.7132], ["Al", 0.6602, 0.6471, 0.9061], ["N", 0.5461, 0.137, 0.607], ["N", 0.5714, 0.26, 0.6716], ["Al", 0.7302, 0.6497, 0.7397], ["Al", 0.8145, 0.9404, 0.534], ["N", 0.7749, 0.8908, 0.72], ["N", 0.0729, 0.4283, 0.6132], ["N", 0.5855, 0.1311, 0.4634], ["N", 0.6765, 0.0068, 0.5416], ["Al", 0.0821, 0.2731, 0.7948], ["Al", 0.6543, 0.0354, 0.5961], ["N", 0.0118, 0.7673, 0.6746], ["O", 0.3841, 0.0738, 0.6643], ["O", 0.4254, 0.9191, 0.5402], ["N", 0.1879, 0.8949, 0.9015], ["Al", 0.94, 0.4464, 0.7769], ["Al", 0.2293, 0.9494, 0.8504], ["Al", 0.2534, 0.0865, 0.7839], ["N", 0.0887, 0.3981, 0.7633], ["Al", 0.9459, 0.8974, 0.9368], ["N", 0.8209, 0.652, 0.5116], ["Al", 0.2013, 0.7576, 0.7867], ["N", 0.1813, 0.4843, 0.696], ["N", 0.8338, 0.5171, 0.6408], ["N", 0.5484, 0.545, 0.7884], ["Al", 0.3205, 0.3894, 0.928], ["N", 0.9713, 0.5811, 0.8012], ["Al", 0.7502, 0.4473, 0.6022], ["O", 0.2848, 0.5323, 0.9259], ["O", 0.3095, 0.4293, 0.6372], ["O", 0.1868, 0.1222, 0.6666], ["N", 0.2254, 0.2458, 0.586], ["O", 0.4671, 0.5527, 0.5072], ["N", 0.2809, 0.4636, 0.5512], ["Al", 0.1148, 0.8928, 0.5583], ["Al", 0.4938, 0.0628, 0.7462], ["N", 0.107, 0.5658, 0.4986], ["Al", 0.2861, 0.5295, 0.8268], ["N", 0.389, 0.819, 0.637], ["N", 0.8423, 0.9137, 0.4822], ["Al", 0.3214, 0.7181, 0.6055], ["Al", 0.1753, 0.505, 0.6423], ["Al", 0.9823, 0.6846, 0.7614], ["N", 0.1384, 0.0098, 0.7641], ["N", 0.422, 0.2086, 0.8532], ["O", 0.0412, 0.7984, 0.5235], ["Al", 0.0826, 0.8089, 0.8721], ["O", 0.5244, 0.9287, 0.7607], ["O", 0.2804, 0.6755, 0.8186], ["N", 0.8638, 0.409, 0.9753], ["Al", 0.3187, 0.0053, 0.5506]]}, "definitions": "The barrier for holes is the channel's valence edge less the insulator's, and that for electrons is the insulator's conduction edge less the channel's. By our own rule, the glass's valence edge passes over one filled level for every 20 anions, which in oxides usually puts it 0.2 to 0.7 eV under the highest, and with nitrogen can put it further. Its conduction edge passes over up to as many empty levels that are spread over fewer than ten atoms.", "run_times": ["r²SCAN and HSE06 on the channel's crystal in our DFT code (8 atoms): 52 s on 16 vCPUs (AMD EPYC).", "melt, quench and vibrations of the glass with PET-MAD, 6 runs (135 atoms): 2,981 to 3,969 s each on 4 vCPUs (AMD EPYC).", "r²SCAN relaxation of the glass in our DFT code, 6 runs (135 atoms): 101 to 313 s each on 16 vCPUs (AMD EPYC, Intel Xeon).", "levels of the glass in our DFT code, once with HSE06 and twice with dielectric-dependent PBE0, 6 runs (135 atoms): 125 to 267 s each on 16 vCPUs (AMD EPYC).", "melt and quench of the insulator on the channel with PET-MAD, 10 runs (306 atoms): 746 to 2,003 s each on 16 vCPUs (AMD EPYC, Intel Xeon).", "r²SCAN relaxation of the stack in our DFT code, 10 runs (306 atoms): 301 to 736 s each on 16 vCPUs (AMD EPYC, Intel Xeon)."]}